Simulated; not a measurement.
{"series": "Responses to fields and strains: ZnO with 8 Na on cation sites and 8 X on cation sites, in a cell of 48 formula units, stress-free", "what_changes": "the element X", "about": "These values are gathered from the members' own records, and the series may have further members that aren't given here. A pair of members is compared in the methods that have both. The methods disagree on it if two put it in opposite orders, each by more than any stated margin, and it's otherwise too close to tell if one is within that margin. Signs are counted likewise. A percentage is null where the mean size is within the margin. Agreement between methods doesn't show that they're right.", "quantities": [{"quantity": "the wurtzite phase's static permittivity along c", "methods_and_checks": ["DFT, for one domain at 0 K, from structures that the learned potential PET-MAD proposed. Each functional has its own relaxations. Against measurements, the static permittivity of stress-free cells in r²SCAN+rVV10 had errors of +12 to +18% (2 values) in ZnO and its alloys."], "members": [{"member": "B", "r²SCAN+rVV10": 9.93, "r²SCAN": 9.52, "PBEsol": 10.2, "LDA": 9.93, "HSE06": 9.71}, {"member": "Al", "note": "Its own record lists a doubt. In PBEsol the wurtzite phase's gap is under 0.6 eV, where a functional's error in the gap can weigh heavily on the responses.", "r²SCAN+rVV10": 9.0, "r²SCAN": 9.19, "PBEsol": 10.04, "LDA": 9.37, "HSE06": 8.99}, {"member": "Ga", "note": "Its own record lists a doubt. In LDA the wurtzite phase's gap is under 0.6 eV, where a functional's error in the gap can weigh heavily on the responses.", "r²SCAN+rVV10": 9.32, "r²SCAN": 9.44, "LDA": 10.03, "HSE06": 8.98}, {"member": "In", "note": "Its own record lists a doubt. In r²SCAN+rVV10 and r²SCAN the wurtzite phase's gap is under 0.6 eV, where a functional's error in the gap can weigh heavily on the responses.", "r²SCAN+rVV10": 11.1, "r²SCAN": 10.92, "HSE06": 9.78}, {"member": "Y", "note": "Its own record lists a doubt. In r²SCAN the wurtzite cell would deform if it were wholly free, so its permittivity is only that of a held cell.", "r²SCAN+rVV10": 12.73, "PBEsol": 15.4, "LDA": 13.17, "HSE06": 13.9}]}, {"quantity": "the wurtzite phase's e33, in C/m²", "methods_and_checks": ["DFT, for one domain at 0 K, from structures that the learned potential PET-MAD proposed. Each functional has its own relaxations. Against measurements, the constants e of stress-free cells in r²SCAN+rVV10 had errors of +9 to +43% (3 values) in ZnO and its alloys."], "members": [{"member": "B", "r²SCAN+rVV10": 1.33, "r²SCAN": 1.14, "PBEsol": 1.09, "LDA": 1.25, "HSE06": 1.15}, {"member": "Al", "note": "Its own record lists a doubt. In PBEsol the wurtzite phase's gap is under 0.6 eV, where a functional's error in the gap can weigh heavily on the responses.", "r²SCAN+rVV10": 1.21, "r²SCAN": 1.1, "PBEsol": 1.09, "LDA": 1.24, "HSE06": 0.94}, {"member": "Ga", "note": "Its own record lists a doubt. In LDA the wurtzite phase's gap is under 0.6 eV, where a functional's error in the gap can weigh heavily on the responses.", "r²SCAN+rVV10": 1.22, "r²SCAN": 1.13, "LDA": 1.2, "HSE06": 0.99}, {"member": "In", "note": "Its own record lists a doubt. In r²SCAN+rVV10 and r²SCAN the wurtzite phase's gap is under 0.6 eV, where a functional's error in the gap can weigh heavily on the responses.", "r²SCAN+rVV10": 1.73, "r²SCAN": 1.54, "HSE06": 1.3}, {"member": "Y", "note": "Its own record lists a doubt. In r²SCAN the wurtzite cell would deform if it were wholly free.", "r²SCAN+rVV10": 1.58, "PBEsol": 2.08, "LDA": 1.61, "HSE06": 2.28}], "agreement": {"margin": 0.015, "all methods": {"on_each_member's_sign": {"agree": 5, "disagree": 0}, "on_each_pair's_order": {"agree": 6, "disagree": 2, "too_close_to_tell": 2}}, "HSE06 against r²SCAN+rVV10": {"on_each_member's_sign": {"agree": 5, "disagree": 0}, "on_each_pair's_order": {"agree": 8, "disagree": 1, "too_close_to_tell": 1}, "mean_difference": -0.082, "mean_absolute_difference_as_percent_of_the_mean_size": 25.6, "mean_absolute_difference_in_changes_between_members_as_percent_of_their_mean_size": 167.9}, "r²SCAN against r²SCAN+rVV10": {"on_each_member's_sign": {"agree": 4, "disagree": 0}, "on_each_pair's_order": {"agree": 4, "disagree": 0, "too_close_to_tell": 2}, "mean_difference": -0.145, "mean_absolute_difference_as_percent_of_the_mean_size": 10.6, "mean_absolute_difference_in_changes_between_members_as_percent_of_their_mean_size": 22.8}, "LDA against r²SCAN+rVV10": {"on_each_member's_sign": {"agree": 4, "disagree": 0}, "on_each_pair's_order": {"agree": 4, "disagree": 0, "too_close_to_tell": 2}, "mean_difference": -0.01, "mean_absolute_difference_as_percent_of_the_mean_size": 3.0, "mean_absolute_difference_in_changes_between_members_as_percent_of_their_mean_size": 31.1}, "PBEsol against r²SCAN+rVV10": {"on_each_member's_sign": {"agree": 3, "disagree": 0}, "on_each_pair's_order": {"agree": 2, "disagree": 0, "too_close_to_tell": 1}, "mean_difference": 0.0467, "mean_absolute_difference_as_percent_of_the_mean_size": 20.9, "mean_absolute_difference_in_changes_between_members_as_percent_of_their_mean_size": 200.0}}}, {"quantity": "the wurtzite phase's d33 with its plane clamped, in pm/V", "methods_and_checks": ["DFT, for one domain at 0 K, from structures that the learned potential PET-MAD proposed. Each functional has its own relaxations. Against measurements, the constants d of stress-free cells in r²SCAN+rVV10 had errors of +71 to +122% (2 values) in ZnO and its alloys."], "members": [{"member": "B", "r²SCAN+rVV10": 9.91, "r²SCAN": 8.41, "PBEsol": 8.19, "LDA": 8.65, "HSE06": 9.21}, {"member": "Al", "note": "Its own record lists a doubt. In PBEsol the wurtzite phase's gap is under 0.6 eV, where a functional's error in the gap can weigh heavily on the responses.", "r²SCAN+rVV10": 7.41, "r²SCAN": 6.8, "PBEsol": 6.91, "LDA": 7.15, "HSE06": 5.88}, {"member": "Ga", "note": "Its own record lists a doubt. In LDA the wurtzite phase's gap is under 0.6 eV, where a functional's error in the gap can weigh heavily on the responses.", "r²SCAN+rVV10": 7.34, "r²SCAN": 6.86, "LDA": 6.81, "HSE06": 6.08}, {"member": "In", "note": "Its own record lists a doubt. In r²SCAN+rVV10 and r²SCAN the wurtzite phase's gap is under 0.6 eV, where a functional's error in the gap can weigh heavily on the responses.", "r²SCAN+rVV10": 14.7, "r²SCAN": 12.02, "HSE06": 9.53}, {"member": "Y", "note": "Its own record lists a doubt. In r²SCAN the wurtzite cell would deform if it were wholly free. The wurtzite phase's softest strain has a modulus of 19 GPa in r²SCAN+rVV10, 13 GPa in PBEsol, 18 GPa in LDA and 25 GPa in HSE06, so the constants d that involve it are uncertain.", "r²SCAN+rVV10": 11.94, "PBEsol": 18.32, "LDA": 11.49, "HSE06": 21.32}], "agreement": {"margin": 0.05, "all methods": {"on_each_member's_sign": {"agree": 5, "disagree": 0}, "on_each_pair's_order": {"agree": 8, "disagree": 2}}, "HSE06 against r²SCAN+rVV10": {"on_each_member's_sign": {"agree": 5, "disagree": 0}, "on_each_pair's_order": {"agree": 8, "disagree": 2}, "mean_difference": 0.144, "mean_absolute_difference_as_percent_of_the_mean_size": 35.2, "mean_absolute_difference_in_changes_between_members_as_percent_of_their_mean_size": 155.5}, "r²SCAN against r²SCAN+rVV10": {"on_each_member's_sign": {"agree": 4, "disagree": 0}, "on_each_pair's_order": {"agree": 5, "disagree": 1}, "mean_difference": -1.32, "mean_absolute_difference_as_percent_of_the_mean_size": 13.4, "mean_absolute_difference_in_changes_between_members_as_percent_of_their_mean_size": 30.5}, "LDA against r²SCAN+rVV10": {"on_each_member's_sign": {"agree": 4, "disagree": 0}, "on_each_pair's_order": {"agree": 6, "disagree": 0}, "mean_difference": -0.625, "mean_absolute_difference_as_percent_of_the_mean_size": 6.8, "mean_absolute_difference_in_changes_between_members_as_percent_of_their_mean_size": 18.9}, "PBEsol against r²SCAN+rVV10": {"on_each_member's_sign": {"agree": 3, "disagree": 0}, "on_each_pair's_order": {"agree": 3, "disagree": 0}, "mean_difference": 1.39, "mean_absolute_difference_as_percent_of_the_mean_size": 29.4, "mean_absolute_difference_in_changes_between_members_as_percent_of_their_mean_size": 178.8}}}, {"quantity": "the wurtzite phase's thickness coupling kt², in %", "methods_and_checks": ["DFT, for one domain at 0 K, from structures that the learned potential PET-MAD proposed. Each functional has its own relaxations. This quantity wasn't checked against measurements in ZnO."], "members": [{"member": "B", "r²SCAN+rVV10": 13.0, "r²SCAN": 10.2, "PBEsol": 9.0, "LDA": 10.9, "HSE06": 11.0}, {"member": "Al", "note": "Its own record lists a doubt. In PBEsol the wurtzite phase's gap is under 0.6 eV, where a functional's error in the gap can weigh heavily on the responses.", "r²SCAN+rVV10": 10.2, "r²SCAN": 8.5, "PBEsol": 7.8, "LDA": 9.6, "HSE06": 6.5}, {"member": "Ga", "note": "Its own record lists a doubt. In LDA the wurtzite phase's gap is under 0.6 eV, where a functional's error in the gap can weigh heavily on the responses.", "r²SCAN+rVV10": 9.8, "r²SCAN": 8.5, "LDA": 8.5, "HSE06": 7.0}, {"member": "In", "note": "Its own record lists a doubt. In r²SCAN+rVV10 and r²SCAN the wurtzite phase's gap is under 0.6 eV, where a functional's error in the gap can weigh heavily on the responses.", "r²SCAN+rVV10": 20.5, "r²SCAN": 16.1, "HSE06": 12.5}, {"member": "Y", "note": "Its own record lists a doubt. In r²SCAN the wurtzite cell would deform if it were wholly free.", "r²SCAN+rVV10": 14.4, "PBEsol": 21.8, "LDA": 13.7, "HSE06": 28.3}], "agreement": {"margin": 0.15, "all methods": {"on_each_member's_sign": {"agree": 5, "disagree": 0}, "on_each_pair's_order": {"agree": 8, "disagree": 2}}, "HSE06 against r²SCAN+rVV10": {"on_each_member's_sign": {"agree": 5, "disagree": 0}, "on_each_pair's_order": {"agree": 8, "disagree": 2}, "mean_difference": -0.52, "mean_absolute_difference_as_percent_of_the_mean_size": 44.8, "mean_absolute_difference_in_changes_between_members_as_percent_of_their_mean_size": 177.7}, "r²SCAN against r²SCAN+rVV10": {"on_each_member's_sign": {"agree": 4, "disagree": 0}, "on_each_pair's_order": {"agree": 5, "disagree": 0, "too_close_to_tell": 1}, "mean_difference": -2.55, "mean_absolute_difference_as_percent_of_the_mean_size": 19.1, "mean_absolute_difference_in_changes_between_members_as_percent_of_their_mean_size": 29.8}, "LDA against r²SCAN+rVV10": {"on_each_member's_sign": {"agree": 4, "disagree": 0}, "on_each_pair's_order": {"agree": 6, "disagree": 0}, "mean_difference": -1.18, "mean_absolute_difference_as_percent_of_the_mean_size": 9.9, "mean_absolute_difference_in_changes_between_members_as_percent_of_their_mean_size": 30.7}, "PBEsol against r²SCAN+rVV10": {"on_each_member's_sign": {"agree": 3, "disagree": 0}, "on_each_pair's_order": {"agree": 3, "disagree": 0}, "mean_difference": 0.333, "mean_absolute_difference_as_percent_of_the_mean_size": 36.7, "mean_absolute_difference_in_changes_between_members_as_percent_of_their_mean_size": 271.4}}}, {"quantity": "the wurtzite phase's C33, in GPa", "methods_and_checks": ["DFT, for one domain at 0 K, from structures that the learned potential PET-MAD proposed. Each functional has its own relaxations. Against measurements, the stiffness of stress-free cells in r²SCAN+rVV10 had errors of −19 to +14% (5 values) in ZnO and its alloys."], "members": [{"member": "B", "r²SCAN+rVV10": 134.0, "r²SCAN": 136.0, "PBEsol": 133.0, "LDA": 144.0, "HSE06": 125.0}, {"member": "Al", "note": "Its own record lists a doubt. In PBEsol the wurtzite phase's gap is under 0.6 eV, where a functional's error in the gap can weigh heavily on the responses.", "r²SCAN+rVV10": 164.0, "r²SCAN": 162.0, "PBEsol": 158.0, "LDA": 173.0, "HSE06": 159.0}, {"member": "Ga", "note": "Its own record lists a doubt. In LDA the wurtzite phase's gap is under 0.6 eV, where a functional's error in the gap can weigh heavily on the responses.", "r²SCAN+rVV10": 166.0, "r²SCAN": 164.0, "LDA": 177.0, "HSE06": 162.0}, {"member": "In", "note": "Its own record lists a doubt. In r²SCAN+rVV10 and r²SCAN the wurtzite phase's gap is under 0.6 eV, where a functional's error in the gap can weigh heavily on the responses.", "r²SCAN+rVV10": 117.0, "r²SCAN": 128.0, "HSE06": 136.0}, {"member": "Y", "note": "Its own record lists a doubt. In r²SCAN the wurtzite cell would deform if it were wholly free.", "r²SCAN+rVV10": 133.0, "PBEsol": 114.0, "LDA": 140.0, "HSE06": 107.0}], "agreement": {"margin": 1.5, "all methods": {"on_each_member's_sign": {"agree": 5, "disagree": 0}, "on_each_pair's_order": {"agree": 7, "disagree": 2, "too_close_to_tell": 1}}, "HSE06 against r²SCAN+rVV10": {"on_each_member's_sign": {"agree": 5, "disagree": 0}, "on_each_pair's_order": {"agree": 7, "disagree": 2, "too_close_to_tell": 1}, "mean_difference": -5.0, "mean_absolute_difference_as_percent_of_the_mean_size": 8.8, "mean_absolute_difference_in_changes_between_members_as_percent_of_their_mean_size": 73.6}, "r²SCAN against r²SCAN+rVV10": {"on_each_member's_sign": {"agree": 4, "disagree": 0}, "on_each_pair's_order": {"agree": 6, "disagree": 0}, "mean_difference": 2.25, "mean_absolute_difference_as_percent_of_the_mean_size": 2.9, "mean_absolute_difference_in_changes_between_members_as_percent_of_their_mean_size": 24.3}, "LDA against r²SCAN+rVV10": {"on_each_member's_sign": {"agree": 4, "disagree": 0}, "on_each_pair's_order": {"agree": 5, "disagree": 0, "too_close_to_tell": 1}, "mean_difference": 9.25, "mean_absolute_difference_as_percent_of_the_mean_size": 6.2, "mean_absolute_difference_in_changes_between_members_as_percent_of_their_mean_size": 10.1}, "PBEsol against r²SCAN+rVV10": {"on_each_member's_sign": {"agree": 3, "disagree": 0}, "on_each_pair's_order": {"agree": 2, "disagree": 0, "too_close_to_tell": 1}, "mean_difference": -8.67, "mean_absolute_difference_as_percent_of_the_mean_size": 6.0, "mean_absolute_difference_in_changes_between_members_as_percent_of_their_mean_size": 58.1}}}]}